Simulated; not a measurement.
{"material": "amorphous SiO₂/largely crystalline HfO₂ with an oxide layer of 75% Sr and 25% Eu", "family": "dipole layers between amorphous silica and largely crystalline hafnia", "design": {"dopant": "Eu", "codopant": "Sr", "share": 75}, "added_cations_1e14_per_cm2": {"Eu": 1.81, "Sr": 5.44}, "method": "Learned potentials made this structure. NEP89 quenched the two films, and PET-MAD relaxed them, and then, with every mass set to 25 u, melted the middle of the stack at 5000 K, held it at 3200 K for 4.5 ps, cooled it to 1400 K in 9 ps and then to 100 K, and relaxed it. r²SCAN in VASP at 420 eV (PAW, Γ point, dipole correction) then relaxed it for up to 12 steps, towards 0.12 eV/Å. Atoms tagged 0 stayed where the potentials put them, and those tagged 2 moved as one body. A threshold shift is the vacuum step of a blank, which is the same stack with a layer of HfO₂, less this stack's. The learned potential is poor for open 4f shells, so it melted Y in place of Eu, and only the DFT relaxation tells the two apart. There Eu is trivalent, with its 4f electrons held in the core, so their levels are left out of the gap. Our DFT code has no PAW file of Eu, Gd or Yb with 4f in the core, so VASP calculated these cells. The undoped ones are our DFT code's.", "check_against_measurements": "This method missed its check: for six elements, differences between mean shifts were 0.32 V off, where 0.25 was allowed and predicting no change gives 0.44. That supports a large change's direction, and not its size. The other quantities are unchecked. No measured shift was compared for Eu. Measured with Sr alone, in other stacks: the most negative of five caps of unknown dose (Kirsch et al., Applied Physics Letters, 2008), whose shifts were 0.25 to 0.6 V in size (Sivasubramani et al., VLSI Symposium 2007).", "limits": "There is no silicon channel, gate metal or fixed charge, and the layer was put at the interface by hand. The potentials have no explicit long-range electrostatics. PET-MAD's energies favour large dipoles more than r²SCAN's do, so it probably exaggerates differences between layers. The slab's free faces can set its gap. The melt's height is fixed by an assumed volume for each oxide, which the added thickness mostly repeats.", "note": "This is one small glass. Its step scatters from glass to glass by 0.6 to 1.2 V, depending on the layer, so only the mean of many is a prediction. A state's shares are of its weight inside VASP's PAW spheres, and another division would give other shares.", "zero_of_the_shifts": "The blank only adds HfO₂ to HfO₂, which should shift nothing, yet its vacuum step lies 0.26 ± 0.05 V from that of the stack with no layer, for an unknown cause. So the zero of these shifts is unsure by about that much, and those from the blank were mostly more negative than the measured ones.", "threshold_shift_of_all_cells_V": {"mean": -1.008, "standard_error": 0.083, "cells": 128, "mean_from_the_stack_with_no_layer": -0.743}, "r2SCAN": {"vacuum_step_hafnia_less_silica_eV": -0.453, "slab_gap_eV": 4.056, "highest_filled_state_shares": {"O": 0.91, "Si": 0.0, "Hf": 0.08, "Sr": 0.0, "Eu": 0.0}, "lowest_empty_state_shares": {"O": 0.25, "Si": 0.04, "Hf": 0.61, "Sr": 0.06, "Eu": 0.04}, "threshold_shift_V": -1.047, "largest_force_left_eV_per_angstrom": 0.134, "dopants": {"Eu": {"effective_coordination_number": 5.67, "oxygen_bond_angstrom": 2.301, "share_of_its_oxygens_on_Si": 0.67, "share_of_its_oxygens_on_Hf": 0.42}, "Sr": {"effective_coordination_number": 5.28, "oxygen_bond_angstrom": 2.563, "share_of_its_oxygens_on_Si": 0.71, "share_of_its_oxygens_on_Hf": 0.36}}, "Si_O_Si_bridges": 41, "oxygens_on_one_Si": 14, "O_O_bonds": 0}, "structure_from_the_learned_potentials": {"cell_angstrom": [10.5, 10.5, 29.0], "elements": "O Si O O O O Si O O O Si O O O Si O O Si O Si O Si O O O Si O Si Si O Si Si O O O O Si O O O O O Si O O O O O Si Si Si Si O O O O O O O O Si O O Si Si Si O O Si O Si O O Hf O Hf Hf Hf Hf O Hf O Hf Hf O O Hf O Hf O Hf O Hf O O Hf O O O Hf O Hf O O O O O O O O O O Hf O O O O O O O O O O O Hf Hf Hf O Hf O O Hf O O O O Hf O Hf O Hf O O O O Sr O O O Sr Eu Eu O Sr O Sr O Sr O Sr O", "tags": "01010000100110100100010101110100001000111101111011010101101111101001001111221122122112121211222211111221222112212122211112221221111212111222212111111111111111111", "positions_angstrom": [[2.121, 7.28, 5.252], [6.784, 8.912, 9.874], [10.264, 1.556, 7.987], [8.241, 1.748, 16.732], [2.691, 8.242, 7.742], [8.355, 8.876, 6.807], [4.831, 10.38, 6.136], [0.05, 10.174, 6.027], [7.102, 2.322, 10.406], [6.27, 8.581, 8.375], [0.687, 0.964, 6.764], [3.866, 9.782, 12.772], [1.467, 2.559, 9.866], [10.127, 7.461, 5.624], [0.625, 6.403, 11.09], [0.096, 8.623, 8.039], [5.405, 4.219, 6.402], [5.961, 5.044, 10.022], [1.073, 3.748, 7.592], [0.381, 2.865, 8.747], [3.674, 9.359, 5.558], [8.186, 3.548, 10.251], [3.021, 3.514, 5.729], [8.145, 8.138, 10.439], [0.8, 4.905, 5.268], [9.185, 10.198, 14.68], [6.27, 0.491, 12.228], [7.449, 1.977, 15.365], [0.868, 6.426, 5.836], [8.447, 4.099, 11.739], [1.425, 3.586, 6.017], [3.498, 0.993, 8.359], [4.831, 1.484, 5.662], [4.603, 10.494, 7.728], [7.476, 10.387, 9.884], [6.742, 6.724, 6.645], [9.913, 8.779, 6.577], [4.023, 2.496, 7.961], [3.361, 0.899, 9.972], [2.814, 2.77, 12.062], [9.622, 6.14, 10.565], [7.349, 4.512, 9.306], [6.857, 8.356, 6.889], [3.069, 4.911, 13.679], [1.439, 5.1, 11.546], [9.605, 3.413, 9.511], [6.671, 6.24, 10.945], [1.055, 6.288, 7.455], [2.037, 4.108, 12.747], [8.187, 6.666, 11.203], [1.317, 7.613, 8.345], [9.771, 7.628, 13.45], [0.813, 2.128, 5.614], [0.524, 7.476, 12.354], [2.126, 0.716, 7.506], [9.315, 9.212, 13.333], [1.354, 0.628, 11.739], [6.137, 9.443, 5.893], [5.085, 4.236, 11.039], [1.376, 7.304, 9.934], [5.41, 9.532, 12.455], [7.574, 3.329, 14.486], [0.807, 3.51, 13.637], [5.452, 5.758, 7.016], [7.414, 0.935, 11.129], [3.242, 7.932, 6.224], [4.287, 6.706, 6.409], [5.583, 8.862, 10.934], [4.372, 2.923, 6.418], [5.309, 5.519, 8.622], [2.262, 1.657, 10.945], [8.511, 6.812, 12.806], [0.195, 10.484, 15.128], [8.336, 5.696, 18.447], [2.665, 3.414, 21.726], [4.416, 4.829, 22.212], [3.528, 8.518, 17.16], [9.772, 3.013, 19.637], [4.415, 10.076, 22.226], [6.17, 5.941, 21.932], [5.946, 8.604, 19.595], [9.664, 3.411, 21.73], [0.915, 4.826, 22.212], [2.729, 0.63, 19.493], [2.867, 5.26, 18.085], [2.665, 0.689, 21.93], [9.931, 8.777, 19.651], [4.414, 8.702, 23.698], [4.48, 1.831, 16.957], [7.911, 3.453, 23.685], [5.116, 5.74, 18.111], [8.444, 9.463, 15.911], [9.666, 2.16, 23.314], [2.664, 8.662, 21.742], [4.412, 3.457, 23.683], [0.916, 10.074, 22.226], [1.137, 2.161, 19.763], [5.918, 1.514, 15.478], [4.162, 2.092, 20.013], [2.295, 6.646, 19.632], [2.466, 8.736, 15.509], [7.917, 4.826, 22.216], [0.915, 6.26, 23.743], [7.882, 9.547, 19.946], [4.416, 1.018, 23.743], [6.162, 3.416, 21.728], [6.163, 8.664, 21.743], [8.338, 1.014, 14.273], [6.968, 5.574, 17.068], [0.916, 1.016, 23.744], [0.918, 3.455, 23.683], [3.461, 2.33, 15.312], [2.666, 7.407, 23.322], [4.623, 6.946, 16.421], [7.921, 6.26, 23.746], [9.665, 0.683, 21.935], [6.167, 0.689, 21.932], [1.211, 4.817, 20.108], [6.589, 6.703, 19.29], [8.18, 1.805, 19.465], [1.088, 10.008, 20.112], [9.667, 5.939, 21.928], [9.664, 8.66, 21.741], [4.415, 6.262, 23.742], [6.179, 2.683, 19.608], [7.914, 10.074, 22.228], [6.166, 2.164, 23.313], [3.506, 0.028, 17.614], [2.776, 3.629, 19.508], [7.9, 4.39, 20.022], [2.722, 2.447, 17.869], [2.666, 2.165, 23.312], [6.025, 1.158, 18.344], [2.664, 5.941, 21.927], [4.338, 4.923, 20.101], [4.354, 9.919, 20.132], [7.856, 0.165, 17.94], [7.916, 1.015, 23.748], [9.667, 7.407, 23.322], [0.916, 8.702, 23.698], [6.167, 7.41, 23.323], [0.62, 7.302, 20.203], [7.911, 8.701, 23.699], [9.332, 7.413, 18.166], [8.902, 1.116, 11.721], [6.94, 7.603, 15.607], [4.184, 7.502, 19.004], [10.128, 7.217, 14.931], [1.827, 7.948, 17.995], [10.137, 9.801, 10.765], [0.245, 8.642, 16.538], [9.272, 2.81, 13.156], [9.74, 4.244, 18.104], [1.887, 4.006, 16.059], [9.821, 10.062, 18.089], [2.326, 0.49, 14.107], [5.315, 3.607, 17.975], [3.593, 7.416, 13.796], [6.36, 9.148, 17.722], [5.158, 3.166, 13.17], [5.921, 8.492, 13.58]]}, "structure_after_r2SCAN": {"cell_angstrom": [10.5, 10.5, 29.0], "elements": "O Si O O O O Si O O O Si O O O Si O O Si O Si O Si O O O Si O Si Si O Si Si O O O O Si O O O O O Si O O O O O Si Si Si Si O O O O O O O O Si O O Si Si Si O O Si O Si O O Hf O Hf Hf Hf Hf O Hf O Hf Hf O O Hf O Hf O Hf O Hf O O Hf O O O Hf O Hf O O O O O O O O O O Hf O O O O O O O O O O O Hf Hf Hf O Hf O O Hf O O O O Hf O Hf O Hf O O O O Sr O O O Sr Eu Eu O Sr O Sr O Sr O Sr O", "tags": "01010000100110100100010101110100001000111101111011010101101111101001001111221122122112121211222211111221222112212122211112221221111212111222212111111111111111111", "positions_angstrom": [[2.121, 7.28, 5.252], [6.895, 8.918, 9.827], [10.264, 1.556, 7.987], [8.66, 1.859, 16.549], [2.691, 8.242, 7.742], [8.355, 8.876, 6.807], [4.831, 10.38, 6.136], [0.05, 10.174, 6.027], [7.264, 2.332, 9.949], [6.27, 8.581, 8.375], [0.687, 0.964, 6.764], [4.11, 10.016, 12.706], [1.436, 2.531, 9.888], [10.127, 7.461, 5.624], [0.68, 6.396, 11.066], [0.096, 8.623, 8.039], [5.405, 4.219, 6.402], [6.005, 5.09, 10.009], [1.073, 3.748, 7.592], [0.381, 2.865, 8.747], [3.674, 9.359, 5.558], [8.214, 3.644, 10.086], [3.021, 3.514, 5.729], [8.213, 8.048, 10.322], [0.8, 4.905, 5.268], [9.419, 10.314, 14.501], [6.469, 0.703, 12.015], [7.832, 2.148, 15.216], [0.868, 6.426, 5.836], [8.32, 4.106, 11.626], [1.425, 3.586, 6.017], [3.498, 0.993, 8.359], [4.831, 1.484, 5.662], [4.603, 10.494, 7.728], [7.682, 10.342, 9.765], [6.742, 6.724, 6.645], [9.913, 8.779, 6.577], [4.023, 2.496, 7.961], [3.355, 0.884, 9.96], [2.964, 2.833, 11.976], [9.674, 6.084, 10.595], [7.449, 4.758, 9.25], [6.857, 8.356, 6.889], [3.379, 5.062, 13.468], [1.56, 5.119, 11.459], [9.671, 3.583, 9.436], [6.627, 6.278, 11.01], [1.055, 6.288, 7.455], [2.292, 4.213, 12.66], [8.202, 6.615, 11.165], [1.317, 7.613, 8.345], [9.814, 7.669, 13.357], [0.813, 2.128, 5.614], [0.576, 7.473, 12.309], [2.126, 0.716, 7.506], [9.409, 9.264, 13.192], [1.416, 0.712, 11.82], [6.137, 9.443, 5.893], [5.231, 4.11, 10.941], [1.393, 7.334, 9.923], [5.642, 9.764, 12.378], [7.992, 3.517, 14.39], [1.097, 3.674, 13.627], [5.452, 5.758, 7.016], [7.582, 1.048, 10.855], [3.242, 7.932, 6.224], [4.287, 6.706, 6.409], [5.724, 8.981, 10.908], [4.372, 2.923, 6.418], [5.309, 5.519, 8.622], [2.321, 1.694, 10.959], [8.535, 6.853, 12.758], [0.459, 10.523, 14.869], [8.742, 5.784, 18.174], [3.099, 3.542, 21.451], [4.849, 4.956, 21.937], [3.939, 8.63, 16.962], [10.171, 3.129, 19.39], [4.849, 10.204, 21.95], [6.604, 6.068, 21.657], [6.344, 8.687, 19.364], [10.098, 3.538, 21.455], [1.349, 4.954, 21.937], [3.137, 0.752, 19.257], [3.3, 5.355, 17.866], [3.099, 0.816, 21.654], [10.351, 8.898, 19.416], [4.848, 8.83, 23.422], [4.874, 1.973, 16.78], [8.345, 3.581, 23.41], [5.513, 5.836, 17.878], [8.689, 9.663, 15.778], [10.1, 2.288, 23.039], [3.098, 8.79, 21.467], [4.846, 3.584, 23.408], [1.35, 10.202, 21.95], [1.532, 2.316, 19.548], [6.293, 1.699, 15.296], [4.587, 2.208, 19.758], [2.699, 6.772, 19.41], [2.84, 8.816, 15.328], [8.351, 4.954, 21.94], [1.349, 6.388, 23.468], [8.289, 9.664, 19.685], [4.85, 1.145, 23.467], [6.596, 3.544, 21.453], [6.597, 8.792, 21.467], [8.627, 1.154, 14.069], [7.352, 5.636, 16.83], [1.35, 1.144, 23.469], [1.352, 3.583, 23.408], [3.84, 2.529, 15.151], [3.1, 7.535, 23.046], [5.008, 7.057, 16.203], [8.355, 6.388, 23.47], [10.099, 0.811, 21.659], [6.601, 0.816, 21.656], [1.645, 4.966, 19.856], [7.002, 6.806, 19.011], [8.575, 1.934, 19.255], [1.509, 10.14, 19.847], [10.1, 6.066, 21.652], [10.097, 8.788, 21.466], [4.849, 6.389, 23.466], [6.586, 2.789, 19.379], [8.348, 10.202, 21.952], [6.6, 2.292, 23.038], [3.895, 0.14, 17.366], [3.196, 3.746, 19.288], [8.356, 4.525, 19.753], [3.102, 2.515, 17.689], [3.1, 2.293, 23.036], [6.434, 1.288, 18.095], [3.098, 6.068, 21.652], [4.797, 5.016, 19.85], [4.774, 10.035, 19.867], [8.229, 0.255, 17.729], [8.35, 1.143, 23.472], [10.101, 7.534, 23.046], [1.35, 8.83, 23.422], [6.601, 7.537, 23.048], [1.049, 7.449, 19.991], [8.345, 8.828, 23.424], [9.724, 7.515, 17.97], [9.066, 1.273, 11.438], [7.306, 7.725, 15.453], [4.597, 7.6, 18.773], [10.118, 7.279, 14.853], [2.252, 8.038, 17.789], [10.26, 9.828, 10.731], [0.607, 8.712, 16.33], [9.58, 2.933, 12.931], [10.182, 4.359, 17.835], [2.105, 4.083, 15.998], [10.216, 10.177, 17.86], [2.619, 0.633, 14.098], [5.697, 3.711, 17.746], [4.016, 7.508, 13.658], [6.698, 9.266, 17.511], [5.424, 3.255, 13.184], [6.224, 8.774, 13.51]]}, "run_times": ["melt and quench of 2 cells with the learned potential PET-MAD, 64 runs (161 atoms): 1,931 to 5,747 s each on 4 vCPUs (AMD EPYC, Intel Xeon).", "r²SCAN relaxation in VASP, 128 runs (161 atoms): 1,063 to 5,224 s each on 16 vCPUs (AMD EPYC, Intel Xeon).", "HSE06 single point in VASP, 4 runs (161 atoms): 1,303 to 2,457 s each on 16 vCPUs (AMD EPYC, Intel Xeon)."]}